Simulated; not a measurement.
{"formula": "Ga2TiO5", "space_group": "C2/c", "property": "Seebeck coefficient against doping and temperature", "of": {"carriers": "electrons"}, "method": {"name": "Boltzmann equation at a constant relaxation time, on HSE06's bands with spin–orbit coupling, as our own script fitted them to its levels and r²SCAN's", "program": "The DFT code and BoltzTraP2 26.3.1", "known_error": "In our only tests with gaps over 1 eV in r²SCAN, on three oxides and TiCoSb, whose gaps reach 2.2 eV, it fell short of all 14 measured coefficients, typically by a third."}, "notes": ["BoltzTraP2 interpolated the bands from 406 k-points that symmetry leaves distinct, and misses further points near the edges by about 1 meV.", "Each mass is that of one parabolic band with as many electrons and the same conductivity or Seebeck coefficient.", "While one sign of carrier conducts, the coefficient depends on how the relaxation time changes with energy, and not on its length. The second set of values has scattering in proportion to the density of states, which in doped crystals missed measurements by more, nearly always falling short, and sometimes had the wrong sign.", "The highest power factor is sought among the dopings of 10¹⁷ to 10²¹ per cm³ that give the coefficient the carriers' own sign, and leave the Fermi level within 0.5 eV of the gap.", "Doping only moves the Fermi level in the static crystal's bands, which is crude at 10²¹ per cm³. Phonon drag and polarons are left out, and whether the crystal can be so doped or so heated isn't calculated.", "The remaining notes are on the crystal's structure and ground state.", "The gap in r²SCAN is typically 20 to 30% too narrow, by our tests."], "caution": "Some of these results are doubtful; see the notes after them.", "structure": {"cell": {"a": 9.965, "b": 4.98, "c": 6.964, "beta": 110.38}, "sites": [["Ga", "8f", 0.1367, 0.4977, 0.2265], ["Ti", "4a", 0, 0, 0], ["O", "4e", 0, 0.8021, 0.25], ["O", "8f", 0.0855, 0.3348, 0.4497], ["O", "8f", 0.185, 0.1546, 0.1494]], "relaxed_in": "r²SCAN", "starting_structure": "a calculated one from the Alexandria database"}, "values": {"net_doping_per_cm3": [1e+18, 1e+19, 1e+20, 1e+21], "seebeck_coefficient_microvolt_per_K": {"300 K": [-626, -427, -230, -57], "600 K": [-688, -490, -292, -102], "900 K": [-722, -524, -326, -131]}, "seebeck_coefficient_with_scattering_by_density_of_states_microvolt_per_K": {"300 K": [-606, -408, -216, -48], "600 K": [-673, -474, -277, -87], "900 K": [-704, -506, -308, -110]}, "seebeck_coefficient_by_axis_microvolt_per_K": {"best conducting": {"300 K": [-626, -428, -230, -57], "600 K": [-688, -489, -291, -100], "900 K": [-720, -522, -323, -126]}, "second": {"300 K": [-627, -428, -231, -57], "600 K": [-689, -491, -293, -104], "900 K": [-725, -527, -328, -134]}, "third": {"300 K": [-578, -380, -188, -49], "600 K": [-660, -462, -267, -103], "900 K": [-729, -531, -336, -175]}}, "conductivity_over_relaxation_time_1e18_per_ohm_m_s": {"300 K": [0.021, 0.21, 2.0, 18], "600 K": [0.019, 0.19, 1.9, 17], "900 K": [0.017, 0.17, 1.7, 16]}, "conductivity_over_relaxation_time_by_axis_1e18_per_ohm_m_s": {"best conducting": {"300 K": [0.033, 0.33, 3.3, 29], "600 K": [0.031, 0.31, 3.1, 28], "900 K": [0.028, 0.28, 2.8, 25]}, "second": {"300 K": [0.028, 0.28, 2.8, 25], "600 K": [0.026, 0.26, 2.6, 23], "900 K": [0.024, 0.24, 2.4, 22]}, "third": {"300 K": [0.00087, 0.0086, 0.076, 0.43], "600 K": [0.00059, 0.0058, 0.056, 0.42], "900 K": [0.0005, 0.005, 0.049, 0.43]}}, "fermi_level_above_the_conduction_band_bottom_eV": {"300 K": [-0.13, -0.07, 0.0, 0.13], "600 K": [-0.31, -0.19, -0.06, 0.12], "900 K": [-0.5, -0.32, -0.13, 0.09]}, "conductivity_mass_in_electron_masses": {"300 K": [1.4, 1.4, 1.4, 1.6], "600 K": [1.5, 1.5, 1.5, 1.6], "900 K": [1.6, 1.6, 1.6, 1.8]}, "seebeck_mass_in_electron_masses": {"300 K": [2.8, 2.8, 2.7, 1.9], "600 K": [2.3, 2.3, 2.2, 1.8], "900 K": [2.0, 2.0, 1.9, 1.7]}, "highest_power_factor_over_relaxation_time_1e10_W_per_m_K2_s": {"300 K": 12, "600 K": 22, "900 K": 29}, "doping_at_that_power_factor_per_cm3": {"300 K": 2e+20, "600 K": 4e+20, "900 K": 6e+20}, "seebeck_coefficient_at_that_power_factor_microvolt_per_K": {"300 K": -169, "600 K": -171, "900 K": -178}, "gap_of_these_bands_eV": 4.06}, "ground_state": {"method": "r²SCAN", "program": "dft", "energy_above_hull_meV_per_atom": 64, "magnetic_order": "none"}, "notes_on_the_results": {"notes": ["The bands are r²SCAN's, corrected by a fit to HSE06's own levels at 42 k-points. Near the edges the fit misses a point that is left out of it by about 8 meV, on average.", "The bands have a gap of 4.06 eV, against a gap of 2.82 eV in r²SCAN with spin–orbit coupling.", "Within 0.3 eV of their bottom, the conduction bands have minima at the zone-boundary point k = (0.5, 0.5, 0) (2 valleys). Here k is in the reciprocal axes of the conventional cell. Valleys with a barrier of under 15 meV between them count as one.", "The values without an axis are for grains of all orientations side by side. In so low a symmetry the axes are the conductivity's principal ones, which are found anew at each doping and temperature. It can conduct under 5% as well along the third as it does at best, so the coefficient there is of little use.", "The remaining notes are on the crystal's structure and ground state.", "Another structure of this formula, one from the Materials Project in space group P2_1, lies 24 meV per atom below the crystal."]}, "run_times": {"this_property": ["r²SCAN+SOC single point with band energies, 8 runs (16 atoms, 72 k-points): from 6 s (bands at 7 k-points) to 67 s (bands at 96 k-points) on 16 vCPUs, summing to 3.2 min.", "Gaussian-process model of a hybrid's correction to the bands, 3 runs: 2 to 3 s each on 4 vCPUs (AMD EPYC), summing to 8 s.", "HSE06+SOC single point with band energies, 2 runs (16 atoms, 30 k-points, light settings): 2.4 min (bands at 12 k-points) and 2.5 min (bands at 18 k-points) on 16 vCPUs (Intel Xeon).", "BoltzTraP2, band interpolation and Boltzmann transport (16 atoms, 16 bands, 406 irreducible k-points): 9 s on 4 vCPUs (AMD EPYC).", "BoltzTraP2, band interpolation and search for valleys (16 atoms, 16 bands, 406 irreducible k-points): 4 s on 4 vCPUs (AMD EPYC).", "Together these used 2.2 vCPU-hours."]}}